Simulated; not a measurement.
{"formula": "C9H6N2OS2", "space_group": "P-1", "property": "spin–orbit splittings at the band edges", "method": {"name": "r²SCAN with spin–orbit coupling", "program": "dft", "known_error": "In our tests on 11 semiconductors with no atom heavier than tellurium, r²SCAN's split-off energies were typically 5% under the measured ones (in Carrier and Wei, arXiv:cond-mat/0403409), while its gaps are usually too narrow, and its spin splittings have had only one test against measurement (Sakano et al., arXiv:1205.3005)."}, "notes": ["The bands, and so the gap, were made self-consistent with spin–orbit coupling, with no atom moved.", "The crystal has an inversion, which with time reversal keeps every level twofold, so no band's spins are split.", "Coordinates of k are in the reciprocal axes of the conventional cell."], "caution": "The crystal's structure or ground state is in some doubt; see the notes after the results.", "values": {"r²SCAN_gap_without_the_coupling_eV": 1.93, "r²SCAN_gap_with_the_coupling_eV": 1.93, "valence_top_at": "near k = (0, 0.33, −0.33)", "conduction_bottom_at": "zone-boundary point k = (0.5, 0.5, 0.5)", "valence_spin_splitting_meV": 0, "valence_spin_splitting_coefficient_α_eV_Å": 0, "conduction_spin_splitting_meV": 0, "conduction_spin_splitting_coefficient_α_eV_Å": 0}, "structure": {"cell": {"a": 3.769, "b": 10.9, "c": 11.142, "alpha": 77.62, "beta": 88.92, "gamma": 83.59}, "sites": [["C", "2i", 0.0069, 0.3952, 0.2771], ["C", "2i", 0.0204, 0.1816, 0.3908], ["C", "2i", 0.0193, 0.6126, 0.1547], ["C", "2i", 0.1058, 0.266, 0.2853], ["C", "2i", 0.1004, 0.4865, 0.1707], ["C", "2i", 0.1422, 0.7006, 0.0467], ["C", "2i", 0.1592, 0.7718, 0.5156], ["C", "2i", 0.1721, 0.1588, 0.8468], ["C", "2i", 0.2493, 0.6416, 0.5319], ["H", "2i", 0.0839, 0.8963, 0.9834], ["H", "2i", 0.0951, 0.081, 0.3994], ["H", "2i", 0.2303, 0.8339, 0.4309], ["H", "2i", 0.2506, 0.2349, 0.2103], ["H", "2i", 0.2566, 0.4526, 0.0992], ["H", "2i", 0.3902, 0.6021, 0.4606], ["O", "2i", 0.3327, 0.6749, 0.964], ["N", "2i", 0.014, 0.8236, 0.0521], ["N", "2i", 0.1707, 0.5596, 0.6326], ["S", "2i", 0.219, 0.3037, 0.747], ["S", "2i", 0.3327, 0.0215, 0.8165]], "relaxed_in": "r²SCAN+rVV10", "starting_structure": "a measured one from the Crystallography Open Database"}, "ground_state": {"method": "r²SCAN+rVV10", "program": "dft", "energy_above_hull_meV_per_atom": 231, "magnetic_order": "none"}, "notes_on_the_results": {"notes": ["Without the coupling, neither edge is a threefold level that lies clear of the other bands, so no split-off energy is given.", "The remaining notes are on the crystal's structure and ground state.", "Its volume ends 6% smaller than in the measured structure from which it began. The calculation leaves out thermal and zero-point expansion.", "In our tests on crystals of molecules, so narrow a gap in r²SCAN+rVV10 was typically 25 to 40% narrower than HSE06's, which may itself be too narrow."]}, "run_times": {"this_property": ["r²SCAN single point, 2 runs (40 atoms): 8 s (24 k-points) and 15 s (96 k-points) on 16 vCPUs (AMD EPYC).", "r²SCAN single point with band energies, 3 runs (40 atoms, 24 k-points): from 12 s (bands at 45 k-points) to 20 s (bands at 109 k-points) on 16 vCPUs (AMD EPYC), summing to 47 s.", "r²SCAN+SOC single point with band energies (40 atoms, 24 k-points, with a search for the band edges over many further k-points): 22 s on 16 vCPUs (AMD EPYC).", "Together these used 25 vCPU-minutes."]}}